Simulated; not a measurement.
{"formula": "Ag2In2SiS6", "space_group": "Cc", "property": "Bader charges", "method": {"name": "r²SCAN, with Bader's analysis of the density", "program": "our DFT code", "known_error": "In our tests on over 100 crystals, our DFT code's and VASP's mean charges of an element differed by 0.01 e in the median, and by about 0.3 e at most, in perchlorates, where our DFT code's match a calculation with all the electrons."}, "notes": ["Sites are numbered by element in the order of the structure's list, and are given only where an element's atoms differ by 0.05 e or more.", "A Bader charge is not an oxidation state: in a salt it's usually smaller, and in an alloy it also counts how the atoms share the space.", "Our own script averages the atoms' charges, and gives any maximum of the density on a bond between two like atoms of a non-metal or metalloid to those atoms.", "The remaining notes are on the crystal's structure and ground state.", "r²SCAN puts Cu's and Ag's filled d levels too high, so such a compound's gap is typically 0.6 to 1.1 eV too narrow, and can close."], "values": {"mean_charges_e": {"Ag": 0.47, "In": 1.35, "Si": 2.71, "S": -1.06}, "charges_of_unlike_sites_e": {"S1": -0.86, "S2": -1.15, "S3": -1.19, "S4": -1.13, "S5": -0.85, "S6": -1.19}, "mean_basin_volumes_Å3": {"Ag": 21.6, "In": 18.1, "Si": 5.4, "S": 28.3}}, "structure": {"cell": {"a": 12.253, "b": 7.205, "c": 12.228, "beta": 109.37}, "sites": [["Ag", "4a", 0, 0.0873, 0], ["Ag", "4a", 0.1997, 0.2913, 0.651], ["In", "4a", 0.0191, 0.4052, 0.3023], ["In", "4a", 0.3387, 0.0615, -0.0002], ["Si", "4a", 0.2722, 0.2326, 0.2444], ["S", "4a", 0.0087, 0.2633, 0.4838], ["S", "4a", 0.2022, 0.2563, 0.0613], ["S", "4a", 0.2011, 0.0031, 0.7993], ["S", "4a", 0.223, 0.474, 0.3181], ["S", "4a", 0.393, 0.2292, 0.6156], ["S", "4a", 0.455, 0.2399, 0.2957]], "relaxed_in": "r²SCAN", "starting_structure": "a calculated one from the Materials Project"}, "ground_state": {"method": "r²SCAN", "program": "our DFT code", "energy_above_hull_meV_per_atom": 0, "magnetic_order": "none"}, "run_times": {"this_property": ["Our DFT code, r²SCAN single point with Bader charges (22 atoms, 75 k-points): 17 s on 16 vCPUs (AMD EPYC)."]}}